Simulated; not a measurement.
{"formula": "La2PdGa10", "space_group": "I4/mmm", "property": "plasma frequency and Fermi velocity", "method": {"name": "r²SCAN", "program": "The DFT code and BoltzTraP2 26.3.1", "known_error": "In our tests on 28 metals, its plasma frequencies missed the measured ones by 13% in the median and were mostly too high, most of all in the magnets Fe and FeSn, at 1.7 and 2.6 times the measured."}, "notes": ["BoltzTraP2 interpolated the bands from 3553 irreducible k-points. The sums over the Fermi surface are at 300 K, without spin–orbit coupling. The plasma frequency is Drude's, unscreened. All electrons are taken to have one mean free path λ, which isn't calculated. Correlations that make electrons heavier are left out."], "values": {"plasma_frequency_eV": 3.36, "rms_fermi_velocity_1e5_m_per_s": 5.74, "resistivity_times_mean_free_path_1e-16_ohm_m2": 28.2, "lowest_plasma_frequency_eV": 2.3, "highest_plasma_frequency_eV": 3.78, "resistivity_times_mean_free_path_along_best_axis_1e-16_ohm_m2": 23.3, "resistivity_times_mean_free_path_along_worst_axis_1e-16_ohm_m2": 48.9}, "structure": {"cell": {"a": 4.416, "c": 26.056}, "sites": [["La", "4e", 0, 0, 0.1448], ["Pd", "2a", 0, 0, 0], ["Ga", "4d", 0, 0.5, 0.25], ["Ga", "4e", 0, 0, 0.3025], ["Ga", "4e", 0, 0, 0.3961], ["Ga", "8g", 0, 0.5, 0.0509]], "relaxed_in": "r²SCAN", "starting_structure": "a calculated one, made by putting other elements into a structure from the Materials Project or the Crystallography Open Database and relaxing it with the learned potential PET-OMat"}, "ground_state": {"method": "r²SCAN", "program": "dft", "energy_above_hull_meV_per_atom": 0, "magnetic_order": "none"}, "notes_on_the_results": {"notes": ["The plasma frequency is 3.78 eV in the ab plane and 2.30 along c, with a root mean square of 3.36. On their own k-mesh, these sums have 0.26 states per eV and atom at the Fermi level.", "The resistivity times λ is 23.3 × 10⁻¹⁶ Ω m² in the ab plane and 48.9 along c, with a harmonic mean of 28.2."]}, "run_times": {"this_property": ["r²SCAN single point with band energies, 12 runs (13 atoms, 243 k-points): from 10 s (bands at 40 k-points) to 71 s (bands at 1,776 k-points) on 16 vCPUs (AMD EPYC), summing to 7.0 min.", "BoltzTraP2, band interpolation and Boltzmann transport, 5 runs (13 atoms, 6 bands): from 4 s (40 irreducible k-points) to 13 s (1,380 irreducible k-points) on 4 vCPUs (Intel Xeon), summing to 33 s.", "BoltzTraP2, band interpolation and Boltzmann transport (13 atoms, 6 bands, 3,553 irreducible k-points): 52 s on 32 vCPUs (AMD EPYC).", "Together these used 2.4 vCPU-hours."]}}